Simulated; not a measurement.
{"formula": "GdMnSbO6", "space_group": "P312", "property": "orbital make-up of the electronic states", "method": {"name": "r²SCAN+U (U = 1.7 eV on Mn), with Löwdin's projections of the states", "program": "our DFT code", "known_error": "In our tests on eleven compounds of Cr to Ni, VASP's U, which acts on other orbitals than our DFT code's, gave the d states 1 to 9 points more of the valence edge, in one made the lowest empty state another band's, and moved the d states' centre up by up to 0.4 eV and the anion's p down by up to 0.6 in the five where those were compared, while another choice of orbitals often changes a share by 10 to 60% of itself."}, "notes": ["Our DFT code projects the states on free atoms' orbitals, made orthogonal by Löwdin's method, and our own script averages over energy, so counts and shares are approximate.", "A shell's centre is the mean energy of the middle 80% of its filled states, over all its element's atoms, and its marks are the means around their 10% and 90% points. Its count includes its share of the bonds, so a formally empty shell has one too.", "What a shell has below the lowest energy that is counted, as in the 2s bands of N, O and F, is left out, so its count can be short.", "r²SCAN puts Gd's filled 4f states about 3 eV too high, and its empty ones too low.", "Energies are from the valence-band top, and states are counted down to −12 eV, or −17 for Sb 5s. A shell may have gaps between its marks, so its centre is a mean and needn't be a level. Weight in a distant band can pull a mark far out, and the centre too.", "The U lowers the filled states of the shell that it acts on and raises the empty ones, so these figures depend on its size.", "The shares of the highest filled and the lowest empty state are means over any states that are degenerate with them. Those within 0.3 eV can differ, since a flatter band nearby can outweigh that state.", "The rest of the states lies in shells that aren't named, such as most elements' outer s, or in no orbital, as between the atoms. Most metals' empty p shells aren't projected on, so their neighbours' counts and shares take in part of that weight.", "The d shell of Gd is wide enough to take in part of the neighbours' states, so its weight in the filled states can be too high.", "These states are calculated without spin–orbit coupling, which would split Gd 4f and Sb 5p.", "The remaining notes are on the crystal's structure and ground state.", "In our tests on oxides, the gap in r²SCAN with a U missed measured ones by 0.5 eV on average, and was about as often too wide as too narrow.", "r²SCAN+U can choose the wrong magnetic order, or give one to a crystal that really has none."], "structure": {"cell": {"a": 5.093, "c": 4.969}, "sites": [["Gd", "1a", 0, 0, 0], ["Mn", "1d", "1/3", "2/3", 0.5], ["Sb", "1f", "2/3", "1/3", 0.5], ["O", "6l", 0.0108, 0.3714, 0.2841]], "relaxed_in": "r²SCAN+U (U = 1.7 eV on Mn)", "starting_structure": "a guess, made by putting other elements into another crystal's structure, and relaxing or resizing it with learned potentials"}, "values": {"filled_shells": {"Gd 5d": {"electrons_per_atom": 1.0, "centre_eV": -2.73, "lower_mark_eV": -5.1, "upper_mark_eV": -0.8}, "Gd 4f": {"electrons_per_atom": 7.1, "centre_eV": -2.35, "lower_mark_eV": -2.7, "upper_mark_eV": -1.8}, "Mn 3d": {"electrons_per_atom": 4.8, "centre_eV": -3.52, "lower_mark_eV": -5.3, "upper_mark_eV": -0.9}, "Sb 5s": {"electrons_per_atom": 0.7, "centre_eV": -7.48, "lower_mark_eV": -7.7, "upper_mark_eV": -5.4}, "Sb 5p": {"electrons_per_atom": 1.0, "centre_eV": -4.32, "lower_mark_eV": -5.3, "upper_mark_eV": -2.1}, "O 2p": {"electrons_per_atom": 5.0, "centre_eV": -2.2, "lower_mark_eV": -4.9, "upper_mark_eV": -0.4}}, "shares_within_0.3_eV_of_the_valence_band_top_percent": {"O 2p": 89, "Mn 3d": 8, "Gd 4f": 1, "Gd 5d": 1, "the rest": 1}, "shares_within_0.3_eV_of_the_conduction_band_bottom_percent": {"Mn 3d": 50, "O 2p": 37, "Gd 5d": 4, "Sb 5p": 1, "Gd 4f": 1, "the rest": 7}, "shares_of_the_highest_filled_state_percent": {"O 2p": 87, "Mn 3d": 10, "Gd 4f": 1, "Gd 5d": 1, "the rest": 1}, "shares_of_the_lowest_empty_state_percent": {"Mn 3d": 52, "O 2p": 34, "Gd 5d": 4, "Sb 5p": 2, "Gd 4f": 1, "the rest": 8}}, "ground_state": {"method": "r²SCAN+U", "program": "our DFT code", "energy_above_hull_meV_per_atom": 0, "magnetic_order": "antiferromagnetic"}, "run_times": {"this_property": ["Our DFT code, r²SCAN+U single point with density of states (18 atoms, 96 k-points, 972-point k-mesh for the density of states, spin-polarised): 5.3 min on 16 vCPUs (AMD EPYC)."]}}